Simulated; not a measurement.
{"formula": "MgSO4·5H2O", "space_group": "P-1", "property": "lattice thermal conductivity", "of": {"temperature_K": 600}, "method": {"name": "the phonons' Boltzmann equation with three-phonon, four-phonon and isotope scattering, and wave-like tunnelling between branches, on forces from r²SCAN+rVV10", "program": "The DFT code, phono3py 4.13 and FourPhonon 1.3, with our own scripts for the force constants", "known_error": "In our tests near 300 K, some in PBEsol, crystals that were too anharmonic for this method or had imaginary modes came out at 0.3 to 4 times the measured value."}, "notes": ["The crystal is taken as perfectly ordered, and any mixing of its elements on one kind of site, as in a solid solution, would usually lower the conductivity, and greatly if their masses differ widely.", "An element's sites are numbered in the order in which the structure lists them.", "Wavevectors q are in the reciprocal axes of the conventional cell.", "The remaining notes are on the crystal's structure and ground state.", "The gap in r²SCAN+rVV10 is typically 20 to 30% too narrow, by our tests."], "caution": "Some of these results are doubtful; see the notes after them.", "values": {"conductivity_W_per_m_K": null}, "structure": {"cell": {"a": 5.488, "b": 6.603, "c": 10.523, "alpha": 69.03, "beta": 82.24, "gamma": 78.84}, "sites": [["Mg", "1a", 0, 0, 0], ["Mg", "1b", 0, 0, 0.5], ["H", "2i", -0.0207, 0.4082, 0.348], ["H", "2i", 0.1946, 0.249, 0.5799], ["H", "2i", 0.1574, 0.8182, 0.7942], ["H", "2i", 0.2177, 0.3186, 0.9841], ["H", "2i", 0.2931, 0.6208, 0.6383], ["H", "2i", 0.2618, 0.3068, 0.8351], ["H", "2i", 0.1712, 0.4849, 0.1277], ["H", "2i", 0.4306, 0.0779, 0.5831], ["H", "2i", 0.2553, 0.2335, 0.2054], ["H", "2i", 0.3766, 0.7587, 0.8859], ["S", "2i", 0.2848, 0.7705, 0.2808], ["O", "2i", 0.1251, 0.7042, 0.6402], ["O", "2i", 0.1385, 0.294, 0.9134], ["O", "2i", 0.2753, 0.1393, 0.5389], ["O", "2i", 0.2162, 0.8532, 0.8657], ["O", "2i", 0.0903, 0.6323, 0.3426], ["O", "2i", 0.2475, 0.9502, 0.3415], ["O", "2i", 0.2725, 0.8749, 0.1318], ["O", "2i", 0.2964, 0.3584, 0.1264], ["O", "2i", 0.4657, 0.3572, 0.6903]], "relaxed_in": "r²SCAN+rVV10", "starting_structure": "a calculated one from the Materials Project"}, "ground_state": {"method": "r²SCAN+rVV10", "program": "dft", "energy_above_hull_meV_per_atom": 12, "magnetic_order": "none"}, "notes_on_the_results": {"notes": ["The conductivity isn't settled, since at 600 K the calculated widths of its phonons are on average 67.7% of their frequencies, counting none as over 100%, and we trust this perturbation theory only up to 8%. Without four-phonon scattering, whose calculated rates are unsure once they are so high, the mean width would be 10.8%. The fitted force constants give no imaginary phonon.", "Much of the heat would pass by tunnelling between modes, which this method overestimates in a crystal of weakly bound layers, chains or molecules. The solution itself came to 2.39 W/(m K), as a mean over directions. That and the figures below may be far off, and count as no values. In our tests, crystals that were too anharmonic mostly came out at 0.4 to 0.9 times their measured conductivities, but CuI at 4 times. The force constants were fitted to the forces in 142 randomly displaced supercells, with Born charges found by perturbation theory with r²SCAN.", "By direction, the solution came to 2.61 W/(m K) along a, 2.26 along b and 2.22 along c, and its principal values are 1.83, 2.27 and 3.07. The lowest lies 45° from the normal to a and c. The lowest isn't settled, since much of it is tunnelling between modes, which this method overestimates across weakly bound layers or chains. The middle principal value, 2.27, may be too high, since 95% of it is tunnelling between modes, which this method overestimates across weakly bound chains or molecules.", "The heat capacity is 3.47 MJ/(m³ K). In displacements as large as classical thermal motion's, the cubic forces are 25% of the harmonic ones. The strongest bonds set that figure, which says little of a loosely held atom. Over all the modes, most of which carry little heat, the phonons' widths are on average 67.7% of their frequencies, and would be 10.8% without four-phonon scattering. Four-phonon collisions make 62% of the scattering of those that carry the heat.", "Half of the heat is carried by phonons below 49 cm⁻¹, and nine tenths below 158, in a spectrum that reaches 3668 and whose widest gap runs from 1706 to 3314. Half is carried by free paths of over 1.5 nm, in modes that hold 0.33% of the heat capacity. Half is carried by phonons that are faster than 2.6 km/s, and half by those that live longer than 0.57 ps. These medians follow whichever modes still carry the heat, so more scattering can raise them.", "By frequency, in steps of 50 cm⁻¹ from zero, the shares of the heat are 56, 29, 4, 3, 2 and 1%, with 5% above 300. By branch, counted from the lowest at each wavevector, the first 6 carry 30, 27, 20, 5, 2 and 1%, and the other 120 together 15%.", "These are the 8 modes with the largest shares of the heat on this mesh of 105 wavevectors, each with its number of equivalent wavevectors, its frequency, speed and lifetime, and their joint share: branch 3 at q = (1/7, 0, 0), ×2, 49 cm⁻¹, 5.6 km/s, 0.71 ps, 6.8%; branch 3 at q = (0, 1/5, 1/5), ×2, 58 cm⁻¹, 4.5 km/s, 0.66 ps, 5.2%; branch 1 at q = (0, 0, 1/3), ×2, 32 cm⁻¹, 2.9 km/s, 1.4 ps, 5.2%; branch 1 at q = (0, 1/5, 1/5), ×2, 31 cm⁻¹, 2.8 km/s, 1.6 ps, 4.9%; branch 2 at q = (0, 0, 1/3), ×2, 34 cm⁻¹, 2.9 km/s, 1.2 ps, 4.6%; branch 2 at q = (0, 1/5, −2/15), ×2, 34 cm⁻¹, 2.5 km/s, 1.2 ps, 3.3%; branch 2 at q = (1/7, 0, 0), ×2, 26 cm⁻¹, 2.9 km/s, 1.2 ps, 3.0%; branch 2 at q = (0, 1/5, 1/5), ×2, 37 cm⁻¹, 3.5 km/s, 0.61 ps, 2.9%. The modes nearest Γ also stand for the longer waves that the mesh misses, so their shares, and those of the lowest frequencies, depend on the mesh. The four-phonon rates are sampled at random, so the lifetime and share of a mode that is scattered mostly that way can be far off.", "It would be 10% higher without four-phonon scattering, the same with one isotope of each element, and the same by relaxation times. Tunnelling between modes gives 95% of it, or 2.3 W/(m K), which is left out of the shares of the heat above. In grains of 100 nm, whose walls scatter every phonon, it is 2.39 W/(m K), or 100% as much. That includes 2.3 W/(m K) of tunnelling, which was calculated again with the walls' scattering added to the modes' widths. Of the heat in those grains, tunnelling aside, half is carried below 49 cm⁻¹ and nine tenths below 162, and the lowest three branches carry 76%. Tunnelling isn't calculated again for the mean values without four-phonon scattering and with one isotope of each element, but is held at 2.3 W/(m K).", "By the fitted force constants, the lowest optical mode at Γ is 82 cm⁻¹, with 77% of its kinetic energy on O (15% on O7 and 14% on O3) and 19% on S; and the lowest mode of the waves that double the cell, at q = (0, 0, 1/2), is 45 cm⁻¹, with 72% of its kinetic energy on O (13% on O4 and 13% on O2) and 13% on S. A mode can be low because its atoms are heavy, so these shares needn't show which atom is held most loosely.", "At 600 K its phonons are strongly damped. Heat then also shifts their frequencies, which is left out, and can change the value by a third or more. The widths and the four-phonon share may be too high, and the conductivity too low, since the crystal has stiff bonds, with phonons up to 3668 cm⁻¹, and where such bonds swing, as in a molecular ion, this method can overstate four-phonon scattering. Hydrogen's zero-point motion is large, and its effect on the force constants is left out. In our test, r²SCAN gave LiH 1.5 times its measured conductivity, and NaH 3 times a pressed pellet's.", "A separate calculation of its harmonic spectrum, by frozen waves, found no imaginary mode at its own wavevectors.", "The remaining notes are on the crystal's structure and ground state.", "The crystal's relaxation moved far from the starting structure.", "Another structure of this formula, a measured one (COD 9007552) in space group P-1 too but with its atoms arranged differently, lies 11 meV per atom below the crystal."]}, "run_times": {"this_property": ["Drawing of randomly displaced supercells: 13 s on 4 vCPUs (Intel Xeon).", "r²SCAN+rVV10 single point, 146 runs: from 8 s (126 atoms, 4 k-points) to 51 s (210 atoms, 6 k-points) on 16 vCPUs, summing to 43 min.", "r²SCAN DFPT permittivity and Born charges with their ground state (42 atoms, 32 k-points, further k-points of its own for the field's response): 32 s on 16 vCPUs (Intel Xeon).", "phono3py and FourPhonon, phonon Boltzmann transport with three-phonon scattering and randomly sampled four-phonon processes, after a fit of force constants to given forces (42 atoms, 105 three-phonon q-points): 57 min on 16 vCPUs (AMD EPYC).", "Together these used 27 vCPU-hours."]}}